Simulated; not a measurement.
{"formula": "Ni3TeSe", "space_group": "P2_1/m", "property": "plasma frequency and Fermi velocity", "method": {"name": "r²SCAN", "program": "The DFT code and BoltzTraP2 26.3.1", "known_error": "In our tests on 28 metals, its plasma frequencies missed the measured ones by 13% in the median and were mostly too high, most of all in the magnets Fe and FeSn, at 1.7 and 2.6 times the measured."}, "notes": ["BoltzTraP2 interpolated the bands from 1313 irreducible k-points. The sums over the Fermi surface are at 300 K, without spin–orbit coupling. The plasma frequency is Drude's, unscreened. All electrons are taken to have one mean free path λ, which isn't calculated. Correlations that make electrons heavier are left out.", "These are the figures of the magnetic order that is given, and can change much with that order.", "The remaining notes are on the crystal's structure and ground state.", "r²SCAN can give a metal moments that are too large, or that the real one lacks, and can choose the wrong order."], "structure": {"cell": {"a": 5.923, "b": 3.663, "c": 7.354, "beta": 90.49}, "sites": [["Ni", "2e", 0.0147, 0.25, 0.3797], ["Ni", "2e", 0.3134, 0.25, 0.6343], ["Ni", "2e", 0.9839, 0.25, 0.8657], ["Te", "2e", 0.7109, 0.25, 0.1207], ["Se", "2e", 0.7203, 0.25, 0.6157]], "relaxed_in": "r²SCAN", "starting_structure": "a calculated one, made by putting other elements into a structure from the Materials Project or the Crystallography Open Database and relaxing it with the learned potential PET-OMat"}, "values": {"plasma_frequency_eV": 2.7, "rms_fermi_velocity_1e5_m_per_s": 2.8, "resistivity_times_mean_free_path_1e-16_ohm_m2": 20.6, "lowest_plasma_frequency_eV": 2.25, "highest_plasma_frequency_eV": 3.18, "resistivity_times_mean_free_path_along_best_axis_1e-16_ohm_m2": 14.9, "resistivity_times_mean_free_path_along_worst_axis_1e-16_ohm_m2": 26.5}, "ground_state": {"method": "r²SCAN", "program": "dft", "energy_above_hull_meV_per_atom": 61, "magnetic_order": "antiferromagnetic"}, "notes_on_the_results": {"notes": ["The plasma frequency is 3.18 eV along b, 2.59 at 11° from a and 2.25 at 11° from the normal to the ab plane, with a root mean square of 2.70. On their own k-mesh, these sums have 0.57 states per eV and atom at the Fermi level.", "The resistivity times λ is 14.9 × 10⁻¹⁶ Ω m² along b, 24.4 at 4° from [10−1] and 26.5 at 8° from [101], with a harmonic mean of 20.6."]}, "run_times": {"this_property": ["r²SCAN single point with band energies, 15 runs (20 atoms, 270 k-points, spin-polarised): from 59 s (bands at 72 k-points) to 2.1 min (bands at 263 k-points) on 16 vCPUs (AMD EPYC), summing to 25 min.", "BoltzTraP2, band interpolation and Boltzmann transport, 4 runs (20 atoms, 28 bands): from 5 s (72 irreducible k-points) to 12 s (1,313 irreducible k-points) on 4 vCPUs (AMD EPYC), summing to 29 s.", "Together these used 6.6 vCPU-hours."]}}